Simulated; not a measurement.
{"formula": "Ba2V4Te3O18", "space_group": "C2/c", "property": "relaxed structure and ground state", "method": {"name": "r²SCANh", "program": "dft", "in_general": "The crystal is relaxed with density functional theory in a plane-wave PAW code, using r²SCANh, a hybrid of r²SCAN with a tenth of exact exchange, with spin. DFT starts from a learned potential's guess (PET-MAD or PET-OMat) where that lies near the starting structure, and from the starting structure too where the guess goes far. A few collinear magnetic orders are tried wherever a moment survives, and the relaxation keeps the starting symmetry unless such an order lowers it. All this is at 0 K, for perfectly ordered crystals, without zero-point energy, spin–orbit coupling, a Hubbard U or long-range dispersion forces. Here r²SCAN relaxes each crystal first and searches its magnetic orders. r²SCANh then relaxes it again on a coarser k-mesh, and its energy is corrected to the usual mesh by the change that r²SCAN shows between the two. That leaves an error of about 2 meV per atom in an insulator, and up to 20 in a metal. Where both functionals give a crystal no moments and a gap of over 0.15 eV, and r²SCAN shows that the coarser mesh displaces its structure, that is corrected in the same way."}, "structure": {"cell": {"a": 19.829, "b": 5.68, "c": 14.797, "beta": 99.11}, "sites": [["Ba", "8f", 0.1648, 0.0755, 0.2943], ["V", "8f", 0.0171, 0.1, 0.1011], ["V", "8f", 0.2267, 0.0278, 0.0884], ["Te", "4e", 0, 0.6358, 0.25], ["Te", "8f", 0.1101, 0.3943, 0.9684], ["O", "8f", 0.0268, 0.1801, 0.9825], ["O", "8f", 0.0441, 0.145, 0.6848], ["O", "8f", 0.0535, 0.2187, 0.3761], ["O", "8f", 0.0794, 0.2746, 0.1483], ["O", "8f", 0.0904, 0.3157, 0.8434], ["O", "8f", 0.1672, 0.1219, 0.9875], ["O", "8f", 0.1965, 0.1845, 0.644], ["O", "8f", 0.1939, 0.4286, 0.4356], ["O", "8f", 0.2372, 0.2512, 0.1595]], "relaxed_in": "r²SCANh", "starting_structure": "a measured one from the Crystallography Open Database", "before_relaxation": {"space_group": "C2/c", "cell": {"a": 19.81, "b": 5.619, "c": 14.817, "beta": 98.87}, "sites": [["Ba", "8f", 0.164, 0.0646, 0.2953], ["V", "8f", 0.0176, 0.0934, 0.1012], ["V", "8f", 0.2258, 0.0166, 0.0868], ["Te", "4e", 0, 0.6253, 0.25], ["Te", "8f", 0.1101, 0.3997, 0.9691], ["O", "8f", 0.0253, 0.1855, 0.9816], ["O", "8f", 0.0456, 0.155, 0.6861], ["O", "8f", 0.0528, 0.2106, 0.3734], ["O", "8f", 0.0802, 0.2718, 0.1486], ["O", "8f", 0.0906, 0.3262, 0.8438], ["O", "8f", 0.1667, 0.1241, 0.9864], ["O", "8f", 0.1944, 0.2002, 0.6409], ["O", "8f", 0.1944, 0.4144, 0.4371], ["O", "8f", 0.237, 0.2387, 0.1606]]}}, "values": {"volume_Å3_per_atom": 15.24, "density_g_per_cm3": 4.64, "band_gap_eV": 4.03, "least_direct_gap_eV": 4.07, "magnetic_order": "none"}, "measured": ["Measured at an unlisted temperature: a = 19.810 Å, b = 5.619 Å, c = 14.817 Å and β = 98.87° (Liang et al., Journal of Solid State Chemistry, 2017; COD 1560485). The relaxed volume is 1.0% larger. In the measured cell, the relaxed fractional coordinates put every atom within 0.11 Å of its measured place."], "notes_on_the_results": {"notes": ["Relaxed Ba₂V₄Te₃O₁₈: space group C2/c, 54 atoms in the primitive cell, 15.24 Å³ per atom, 4.64 g/cm³", "Neighbours: Ba has 10 O at 2.69 to 3.08 Å. V1 has 5 O (2 at 1.63 to 1.65, 2 at 1.85 to 1.88 and 1 at 2.12 Å, the nearest two 106° apart) [VO₅ square pyramid]. V2 has 4 O at 1.63 to 1.83 Å [VO₄ tetrahedron, uneven bonds, angles 106 to 114°]. Te1 has 4 O (2 at 1.87 and 2 at 2.10 Å, the nearest two 97° apart). Te2 has 4 O at 1.88 to 2.09 Å. O1 has 2 V at 1.85 and 2.12 Å and 1 Te at 2.09 Å. O2, O6 and O8 have 1 Te at 1.87 to 2.07 Å, 1 V at 1.76 to 1.88 Å (Te–O–V 130 to 136°) and 1 Ba at 2.89 to 3.06 Å. O3 and O4 have 1 V at 1.63 to 1.65 Å and 1 Ba at 2.77 to 2.80 Å. O5 has 2 Te at 1.88 and 2.10 Å (130° apart) and 1 Ba at 2.83 Å. O7 and O9 have 1 V at 1.63 to 1.64 Å and 2 Ba at 2.69 to 3.08 Å. The shortest V–V distance is 3.17 Å and Ba–V 3.47 Å.", "DFT ends in this structure both from the starting structure and from a learned potential's guess. Those two relaxations were in r²SCAN, from whose result r²SCANh went on.", "Formation energy: −2.257 eV per atom, from bcc Ba (space group Im-3m), bcc V (space group Im-3m), trigonal Te (space group P3_121) and O₂ molecules.", "Magnetism: no moments.", "r²SCAN had relaxed the crystal to 15.30 Å³ per atom.", "Band gap (r²SCANh): 4.03 eV, indirect, from the zone-boundary point k = (0.5, 0.5, 0) to a point near k = (0, 0.16, 0). The least direct gap is 4.07 eV, at the zone-boundary point k = (0.5, 0.5, 0). On this structure r²SCAN's gap is 3.25 eV, and its least direct gap is 3.29 eV. Here k is in the reciprocal axes of the conventional cell."]}, "run_times": {"this_calculation": ["The learned potential PET-OMat, first guess at the structure, which DFT may not use (54 atoms): 11 s on 4 vCPUs (Intel Xeon).", "r²SCAN single point, 4 runs (54 atoms): from 15 s (15 k-points, spin-polarised) to 33 s (60 k-points) on 16 vCPUs, summing to 94 s.", "r²SCAN single point (54 atoms, 9 k-points): 25 s on 4 vCPUs (AMD EPYC).", "r²SCAN relaxation, 2 runs (54 atoms): 28 s (15 k-points, 10 steps) and 28 s (10 k-points, 8 steps) on 16 vCPUs.", "r²SCANh relaxation (54 atoms, 9 k-points, 8 steps): 92 s on 32 vCPUs (AMD EPYC).", "r²SCAN single point with band energies, 2 runs (54 atoms, 15 k-points): 25 s (bands at 38 k-points) and 26 s (bands at 37 k-points) on 16 vCPUs (AMD EPYC).", "r²SCANh single point with band energies (54 atoms, 10 k-points, bands at 3 k-points): 51 s on 32 vCPUs (AMD EPYC).", "Together these used 2.2 vCPU-hours."]}}